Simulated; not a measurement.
{"formula": "CaGe4O9", "space_group": "C2", "property": "surface energy and band edges", "of": {"face": "(1 0 0)", "termination": "O, with Ge (out of GeO) at 0.15 Å, O (out of GeO) at 0.50 Å and O at 1.00 Å beneath it as cut"}, "method": {"name": "r²SCAN on a slab, with HSE06 for the band edges that are marked so", "program": "dft", "known_error": "In our tests on ten faces, ionisation energies were on average 0.4 eV off in HSE06 and 0.8 in r²SCAN, and up to 1.1 and 1.7 too low (MgO), and seven faces' affinities 0.3 and 0.4 eV off on average, and up to 0.9 and 1.2; the surface energy is untested."}, "notes": ["The cut parts groups that share a corner in the crystal, and leaves the bridging O on only one of them. Such a face may bond again in a way that wasn't found, and lie much lower.", "The band edges are the crystal's own, and leave out the face's states in the gap.", "The cut isn't flat, but goes round some atoms.", "The cut breaks 7.6 Ge–O (1.77 to 1.78 Å) and 3.8 Ca–O (2.50 Å) bonds per nm², for the two new faces together.", "The slab is bare and stoichiometric. A learned potential (PET-OMat) chose its cut and starting positions, from which r²SCAN relaxed it, with its middle held. A reconstruction may have been missed.", "The remaining notes are on the crystal's structure and ground state.", "The gap in r²SCAN is typically 20 to 30% too narrow, by our tests."], "caution": "Some of these results are doubtful; see the notes after them.", "structure": {"cell": {"a": 7.208, "b": 11.119, "c": 4.715, "beta": 116.13}, "sites": [["Ca", "2a", 0, 0, 0], ["Ge", "2a", 0, 0.6865, 0], ["Ge", "2b", 0, 0.5105, 0.5], ["Ge", "4c", 0.2249, 0.286, 0.3173], ["O", "2a", 0, 0.2295, 0], ["O", "4c", 0.1051, 0.8168, 0.8467], ["O", "4c", 0.1441, 0.5718, 0.8755], ["O", "4c", 0.2017, 0.4211, 0.4918], ["O", "4c", 0.2218, 0.6731, 0.4023]], "relaxed_in": "r²SCAN", "starting_structure": "a calculated one from the Open Quantum Materials Database", "slab": {"atoms": 84, "thickness_A": 19.4, "surface_cell": {"a": 4.72, "b": 11.12, "gamma": 90.0}}}, "values": {"surface_energy_J_per_m2": 1.17, "ionisation_energy_eV": 8.45, "electron_affinity_eV": 4.46, "ionisation_energy_hse06_eV": 9.31, "electron_affinity_hse06_eV": 4.14, "gap_at_face_eV": 2.89, "filled_surface_states_above_valence_top_eV": 1.1, "tensile_surface_stress_averaged_over_directions_N_per_m": -0.3, "outer_atoms_move_out_from_slab_middle_A": {"O": -0.73}}, "ground_state": {"method": "r²SCAN", "program": "dft", "energy_above_hull_meV_per_atom": 27, "magnetic_order": "none"}, "notes_on_the_results": {"notes": ["Relaxing forms new Ge–O bonds of 1.80 Å in place of severed ones.", "It moves O atoms by up to 1.4 Å, so the values are of a face that has rearranged, and may no longer end as it was cut.", "The surface stress isn't converged with thickness: a thinner slab gives -0.1 N/m."]}, "run_times": {"this_property": ["The learned potential PET-OMat, first guess at the structure, which DFT may not use (14 atoms): 8 s on 4 vCPUs (Intel Xeon).", "The learned potential PET-OMat, screening and relaxations of candidate slabs, 5 runs (at most 128 atoms): from 1.8 min (1 face) to 11 min (12 faces) on 16 vCPUs, summing to 21 min.", "r²SCAN relaxation in a fixed cell, 6 runs (cell with vacuum): from 44 s (42 atoms, 9 k-points, 6 steps) to 97 s (42 atoms, 9 k-points, 13 steps) on 16 vCPUs (AMD EPYC), summing to 6.7 min.", "r²SCAN single point, 22 runs: from 19 s (56 atoms, 6 k-points, cell with vacuum) to 6.8 min (84 atoms, 54 k-points, cell with vacuum) on 16 vCPUs (AMD EPYC), summing to 32 min.", "r²SCAN single point, 7 runs: from 9 s (14 atoms, 80 k-points) to 89 s (42 atoms, 4 k-points, cell with vacuum) on 4 vCPUs (AMD EPYC), summing to 3.8 min.", "r²SCAN single point with band energies, 3 runs (cell with vacuum): from 81 s (70 atoms, 9 k-points, bands at 20 k-points) to 2.7 min (70 atoms, 16 k-points, bands at 20 k-points) on 16 vCPUs (AMD EPYC), summing to 6.0 min.", "r²SCAN single point with band energies, 2 runs (14 atoms, bands at 1 k-point): 8 s (36 k-points) and 9 s (45 k-points) on 4 vCPUs (AMD EPYC).", "HSE06 single point with band energies (14 atoms, 36 k-points, bands at 3 k-points): 29 s on 16 vCPUs (AMD EPYC).", "HSE06 single point, 3 runs (cell with vacuum): from 7.4 min (42 atoms, 4 k-points) to 27 min (56 atoms, 6 k-points) on 16 vCPUs (AMD EPYC), summing to 44 min.", "Together these used 30 vCPU-hours.", "These runs were for 7 cuts of its faces together."]}}